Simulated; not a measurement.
{"formula": "TiNiRhCu", "space_group": "Pmmm", "property": "Bader charges", "method": {"name": "r²SCAN, with Bader's analysis of the density", "program": "our DFT code", "known_error": "In our tests on over 100 crystals, our DFT code's and VASP's mean charges of an element differed by 0.01 e in the median, and by about 0.3 e at most, in perchlorates, where our DFT code's match a calculation with all the electrons."}, "notes": ["A Bader charge is not an oxidation state: in a salt it's usually smaller, and in an alloy it also counts how the atoms share the space.", "Our own script averages the atoms' charges, and gives any maximum of the density on a bond between two like atoms of a non-metal or metalloid to those atoms.", "Electrons between the atoms, as in an electride, count as an atom's unless the density has a maximum there."], "structure": {"cell": {"a": 3.458, "b": 3.734, "c": 3.903}, "sites": [["Ti", "1a", 0, 0, 0], ["Ni", "1d", 0.5, 0, 0.5], ["Rh", "1f", 0.5, 0.5, 0], ["Cu", "1g", 0, 0.5, 0.5]], "relaxed_in": "r²SCAN", "starting_structure": "a calculated one from the Alexandria database"}, "values": {"mean_charges_e": {"Ti": 1.49, "Ni": -0.39, "Rh": -0.9, "Cu": -0.2}, "mean_basin_volumes_Å3": {"Ti": 9.0, "Ni": 12.7, "Rh": 16.8, "Cu": 11.9}}, "ground_state": {"method": "r²SCAN", "program": "our DFT code", "energy_above_hull_meV_per_atom": 23, "magnetic_order": "none"}, "run_times": {"this_property": ["Our DFT code, r²SCAN single point with Bader charges (4 atoms, 4,056 k-points): 45 s on 4 vCPUs (AMD EPYC)."]}}